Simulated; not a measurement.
{"formula": "Sr2Ag2NiO2Se2", "space_group": "I4/mmm", "property": "phonon spectrum", "method": {"name": "harmonic phonons by finite displacements in r²SCAN", "program": "Our DFT code for the forces and phonopy 4.13 for the interpolation, with our own scripts for the force constants and sums", "known_error": "In our tests of r²SCAN, 11 of 136 crystals with a measured structure had an imaginary mode, and in 7 crystals whose lowest mode was at 20i to 73i cm⁻¹, VASP's lay within 9 cm⁻¹ of it."}, "notes": ["Its magnetic state has less symmetry than its space group, as has any distortion that comes with it, which can split modes, and where it makes two kinds of one named point, the softer is listed.", "The zone's boundary is listed only where a wave doubles the cell.", "A negative frequency is an imaginary one.", "Wavevectors q are in the reciprocal axes of the conventional cell.", "The remaining notes are on the crystal's structure and ground state.", "r²SCAN can choose the wrong magnetic order, or give one to a crystal that really has none."], "caution": "Some of these results are doubtful; see the notes after them.", "structure": {"cell": {"a": 4.102, "c": 19.357}, "sites": [["Ag", "4d", 0, 0.5, 0.25], ["Sr", "4e", 0, 0, 0.4187], ["Ni", "2a", 0, 0, 0], ["O", "4c", 0, 0.5, 0], ["Se", "4e", 0, 0, 0.1537]], "relaxed_in": "r²SCAN", "starting_structure": "a calculated one from the Open Quantum Materials Database"}, "values": {"has_imaginary_modes": true, "most_imaginary_frequency_cm-1": -9, "most_imaginary_at": "q = (1/5, 1/5, 0)", "highest_frequency_cm-1": 525, "optical_frequencies_at_gamma_cm-1": [23, 44, 44, 66, 77, 77, 111, 112, 112, 120, 120, 138, 146, 146, 154, 172, 172, 201, 255, 325, 325, 348, 444, 445], "frequencies_at_zone_boundary_cm-1": {"q = (1/2, 0, 1/2)": [24, 56, 65, 74, 74, 80, 81, 92, 108, 116, 117, 118, 139, 144, 150, 156, 157, 168, 169, 189, 239, 274, 286, 321, 388, 429, 463], "q = (0, 0, 1)": [29, 29, 41, 41, 52, 55, 66, 79, 79, 97, 101, 101, 129, 129, 143, 143, 164, 167, 173, 173, 201, 256, 325, 325, 403, 445, 445], "q = (1/2, 1/2, 0)": [33, 33, 51, 52, 76, 91, 105, 111, 118, 120, 121, 122, 155, 161, 162, 163, 163, 164, 169, 215, 253, 254, 266, 267, 304, 435, 525]}, "dispersion_cm-1": {"(ζ, 0, 0)": {"ζ = 0": [0, 0, 0, 23, 44, 44, 66, 77, 77, 111, 112, 112, 120, 120, 138, 146, 146, 154, 172, 172, 201, 255, 325, 325, 348, 444, 445], "ζ = 1/4*": [-35, 46, 48, 55, 59, 79, 82, 91, 102, 107, 107, 123, 129, 136, 138, 141, 155, 155, 178, 181, 216, 255, 321, 323, 357, 437, 453], "ζ = 1/2*": [23, 57, 62, 74, 74, 80, 81, 93, 108, 115, 117, 118, 140, 143, 151, 153, 161, 164, 170, 189, 239, 269, 292, 321, 388, 429, 463], "ζ = 1": [29, 29, 41, 41, 52, 55, 66, 79, 79, 97, 101, 101, 129, 129, 143, 143, 164, 167, 173, 173, 201, 256, 325, 325, 403, 445, 445]}, "(ζ, ζ, 0)": {"ζ = 0": [0, 0, 0, 23, 44, 44, 66, 77, 77, 111, 112, 112, 120, 120, 138, 146, 146, 154, 172, 172, 201, 255, 325, 325, 348, 444, 445], "ζ = 1/6*": [-23, 31, 34, 45, 62, 75, 82, 93, 106, 107, 107, 122, 130, 132, 139, 148, 150, 151, 174, 191, 210, 255, 307, 329, 355, 415, 463], "ζ = 1/4*": [15, 33, 48, 52, 77, 79, 90, 91, 106, 107, 130, 130, 135, 143, 144, 150, 152, 153, 173, 209, 228, 254, 285, 307, 384, 384, 482], "ζ = 1/2": [33, 33, 51, 52, 76, 91, 105, 111, 118, 120, 121, 122, 155, 161, 162, 163, 163, 164, 169, 215, 253, 254, 266, 267, 304, 435, 525]}, "(0, 0, ζ)": {"ζ = 0": [0, 0, 0, 23, 44, 44, 66, 77, 77, 111, 112, 112, 120, 120, 138, 146, 146, 154, 172, 172, 201, 255, 325, 325, 348, 444, 445], "ζ = 1/2*": [20, 20, 33, 43, 43, 51, 66, 78, 78, 103, 106, 106, 125, 125, 145, 145, 152, 162, 173, 173, 199, 256, 325, 325, 377, 445, 445], "ζ = 1": [29, 29, 41, 41, 52, 55, 66, 79, 79, 97, 101, 101, 129, 129, 143, 143, 164, 167, 173, 173, 201, 256, 325, 325, 403, 445, 445]}}, "density_of_states": {"bin_width_cm-1": 40, "percent_of_modes": [4, 16, 18, 26, 8, 5, 6, 4, 3, 3, 3, 2, 2, 0], "percent_imaginary": 0.6}, "mean_frequency_cm-1": null, "zero_point_energy_meV_per_atom": null, "vibrational_entropy_J_per_K_mol_atoms": null, "isochoric_heat_capacity_J_per_K_mol_atoms": null}, "ground_state": {"method": "r²SCAN", "program": "our DFT code", "energy_above_hull_meV_per_atom": 22, "magnetic_order": "antiferromagnetic"}, "notes_on_the_results": {"notes": ["The force constants are from frozen waves at 5 distinct wavevectors, on a superlattice that is at least 8 Å across. One more wave was calculated, where the interpolation was imaginary.", "No Born charges could be had, so the LO–TO splitting is left out near Γ, and the top of each band of modes may be too low. So may the highest frequency, and any gap between the bands may be too wide or not be real.", "There are imaginary modes at 1 of the 6 wavevectors that were calculated. The lowest calculated mode is 9i cm⁻¹ at q = (1/5, 1/5, 0). It has 52% of its kinetic energy on Ni, 22% on Se, 13% on Ag and 12% on Sr, and moves the atoms mostly along c. Ni moves furthest. So the crystal would probably distort at 0 K, unless zero-point motion prevents it. Heat can make such a structure stable, which harmonic phonons can't show. The interpolation between the waves goes down to 39i cm⁻¹, which may be its own error.", "At q = (1/5, 1/5, 0) it gave 38i, and a frozen wave 9i.", "The sums over the modes don't count as values, since they need every mode to be real. With every imaginary mode, which is 0.6% of all, taken as a real one of the same size, the sums over the zone give a mean frequency of 171 cm⁻¹, a zero-point energy of 31.7 meV per atom, and at 298 K an entropy of 36.5 and a heat capacity of 23.1 J/(K·mol of atoms).", "The forces are those of its calculated antiferromagnetic order at 0 K.", "The dispersion's lines are in the reciprocal axes of the conventional cell, and run from Γ up to the wave that doubles the primitive cell. A point with * is interpolated, which is least sure for the lowest branches, and can make a real mode imaginary. On a superlattice under 10 Å across, a low mode with * can be off by half or more, as one was in our test of HfVGe. A mode with * that lies below the lowest calculated one may be the interpolation's own error. The moments make some equivalent directions unlike. Each line is only one of those, and its indices don't say which. Here the interpolation may well make the lowest modes too soft. Without the LO–TO splitting, its longitudinal modes may be too low at ζ = 0, and any interpolated point is less sure.", "The remaining notes are on the crystal's structure and ground state.", "Without a U, the gap in r²SCAN of a compound with moments on an open d shell can be several times too narrow."]}, "run_times": {"this_property": ["Our DFT code, r²SCAN single point, 46 runs (spin-polarised): from 33 s (18 atoms, 200 k-points) to 7.3 min (36 atoms, 96 k-points) on 16 vCPUs (AMD EPYC), summing to 2.9 h.", "Our DFT code, r²SCAN single point, 4 runs (90 atoms, 40 k-points, spin-polarised): 7.7 to 8.7 min each on 32 vCPUs (AMD EPYC), summing to 33 min.", "Our DFT code, PBEsol+U single point, 2 runs (18 atoms, spin-polarised): 20 s (32 k-points) and 74 s (128 k-points) on 4 vCPUs (AMD EPYC).", "Our DFT code, PBEsol+U single point (18 atoms, 160 k-points, spin-polarised): 24 s on 16 vCPUs (AMD EPYC).", "Our DFT code, PBEsol+U relaxation (18 atoms, 75 k-points, spin-polarised, 6 steps): 30 s on 16 vCPUs (AMD EPYC).", "Our DFT code, PBEsol+U single point with band energies, 2 runs (18 atoms, 128 k-points, spin-polarised): 19 s (bands at 4 k-points) and 39 s (bands at 102 k-points) on 16 vCPUs (AMD EPYC).", "Our DFT code, PBEsol+U DFPT permittivity and Born charges with their ground state (18 atoms, 128 k-points, 768-point k-mesh for the field's response in a reduced basis, spin-polarised): 19 min on 32 vCPUs (Intel Xeon).", "phonopy, phonon spectrum and thermal properties from given force constants (9 atoms): 1 s on 4 vCPUs (Intel Xeon).", "phonopy, phonon density of states from given force constants (9 atoms): 1 s on 4 vCPUs (Intel Xeon).", "phonopy, phonon dispersion from given force constants (9 atoms): 1 s on 4 vCPUs (Intel Xeon).", "Together these used 75 vCPU-hours."]}}